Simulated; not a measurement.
{"formula": "ZrTiSi2", "space_group": "Pmn2_1", "property": "Bader charges", "method": {"name": "r²SCAN, with Bader's analysis of the density", "program": "our DFT code", "known_error": "In our tests on over 100 crystals, our DFT code's and VASP's mean charges of an element differed by 0.01 e in the median, and by about 0.3 e at most, in perchlorates, where our DFT code's match a calculation with all the electrons."}, "notes": ["A Bader charge is not an oxidation state: in a salt it's usually smaller, and in an alloy it also counts how the atoms share the space.", "Our own script averages the atoms' charges, and gives any maximum of the density on a bond between two like atoms of a non-metal or metalloid to those atoms.", "Electrons between the atoms, as in an electride, count as an atom's unless the density has a maximum there."], "values": {"mean_charges_e": {"Zr": 1.35, "Ti": 1.24, "Si": -1.29}, "mean_basin_volumes_Å3": {"Zr": 14.7, "Ti": 11.0, "Si": 19.6}}, "structure": {"cell": {"a": 3.713, "b": 6.755, "c": 5.173}, "sites": [["Zr", "2a", 0, 0.076, 0], ["Ti", "2a", 0, 0.5744, 0.2479], ["Si", "2a", 0, 0.2224, 0.5145], ["Si", "2a", 0, 0.6907, 0.7339]], "relaxed_in": "r²SCAN", "starting_structure": "a calculated one from the Open Quantum Materials Database"}, "ground_state": {"method": "r²SCAN", "program": "our DFT code", "energy_above_hull_meV_per_atom": 20, "magnetic_order": "none"}, "run_times": {"this_property": ["Our DFT code, r²SCAN single point with Bader charges (8 atoms, 660 k-points): 31 s on 4 vCPUs (AMD EPYC)."]}}